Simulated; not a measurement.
{"formula": "La3InGe2", "space_group": "Immm", "property": "magnetic ground state among collinear orders", "method": {"name": "r²SCAN", "program": "dft", "known_error": "On metals with no moment on V to Ni or in an f shell in our tests, it told rightly whether a magnet has a net moment or is an antiferromagnet in 4 of 7, gave moments to 7 of 18 that have no magnetic order, and made weak magnets' moments several times too large. Its competing phases and elements may have used any of our builds. Put on one zero, their energies agreed within 0.13 meV per atom in nine of ten, but about one magnetic run in fifty ended in another state."}, "notes": ["The polarisation is averaged over about 0.1 eV."], "caution": "Some of these results are doubtful; see the notes after them.", "structure": {"cell": {"a": 4.549, "b": 4.674, "c": 16.357}, "sites": [["La", "2a", 0, 0, 0], ["La", "4j", 0.5, 0, 0.3266], ["In", "2c", 0.5, 0.5, 0], ["Ge", "4j", 0.5, 0, 0.1393]], "relaxed_in": "r²SCAN", "starting_structure": "a calculated one from the Alexandria database"}, "values": {"magnetic_order": "ferromagnetic", "kind_of_order_is_decided_in_this_method": false, "net_moment_μB_per_formula_unit": 0.18, "magnetisation_T": 0.012, "spin_polarisation_at_fermi_level_percent": 9, "list_of_orders": [{"order": "parallel spins", "energy_meV_per_magnetic_atom": -2.0}, {"order": "no moments", "energy_meV_per_magnetic_atom": 0}]}, "ground_state": {"method": "r²SCAN", "program": "dft", "energy_above_hull_meV_per_atom": 108}, "notes_on_the_results": {"notes": ["By their coarse meshes of k-points, the list's energies can be several meV off.", "The magnetic order is undecided, since the lowest states are too close to rank with confidence. The values are for one of them. The moment lies between the atoms. DFT often gives a metal weak moments that the real one lacks, so this one's may not be real.", "This is the lowest state found from eight collinear starts. The list's distances and energies, per La, are from rougher runs with fewer k-points, on the structure relaxed from parallel spins. With the full k-points, and relaxed only where that promised a gain, the best other state lies 0.3 meV per La higher."]}}